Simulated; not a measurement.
{"formula": "CaNb2O6", "space_group": "P-31m", "property": "orbital make-up of the electronic states", "method": {"name": "r²SCAN, with Löwdin's projections of the states", "program": "our DFT code", "known_error": "In our tests on 61 crystals, our DFT code and VASP agreed within 0.05 eV on a centre and 1 point on a share nine times in ten, but another choice of orbitals often changes a share by 10 to 60% of itself, and typically moves a centre by 0.1 eV, or by 0.3 for an early metal's d and 0.7 for a metal's p."}, "notes": ["Our DFT code projects the states on free atoms' orbitals, made orthogonal by Löwdin's method, and our own script averages over energy, so counts and shares are approximate.", "A shell's centre is the mean energy of the middle 80% of its filled states, over all its element's atoms, and its marks are the means around their 10% and 90% points. Its count includes its share of the bonds, so a formally empty shell has one too.", "What a shell has below the lowest energy that is counted, as in the 2s bands of N, O and F, is left out, so its count can be short.", "Energies are from the valence-band top, and states are counted down to −12 eV. A shell may have gaps between its marks, so its centre is a mean and needn't be a level. Weight in a distant band can pull a mark far out, and the centre too.", "The shares of the highest filled and the lowest empty state are means over any states that are degenerate with them. Those within 0.3 eV can differ, since a flatter band nearby can outweigh that state.", "The rest of the states lies in shells that aren't named, such as most elements' outer s, or in no orbital, as between the atoms. Most metals' empty p shells aren't projected on, so their neighbours' counts and shares take in part of that weight.", "The empty d shell of Ca is projected on for the shares, and not for the counts.", "The d shell of Ca is wide enough to take in part of the neighbours' states, so its weight in the filled states can be too high.", "The remaining notes are on the crystal's structure and ground state.", "In a wide-gap oxide of Ti, V, Nb, Ta, Mo or W, the gap in r²SCAN is typically 0 to 15% below the measured edge of absorption, by our tests."], "structure": {"cell": {"a": 5.276, "c": 4.953}, "sites": [["Ca", "1a", 0, 0, 0], ["Nb", "2d", "1/3", "2/3", 0.5], ["O", "6k", 0.3695, 0, 0.283]], "relaxed_in": "r²SCAN", "starting_structure": "a calculated one from the Open Quantum Materials Database"}, "values": {"filled_shells": {"Nb 4d": {"electrons_per_atom": 2.5, "centre_eV": -3.35, "lower_mark_eV": -4.2, "upper_mark_eV": -1.6}, "O 2p": {"electrons_per_atom": 4.9, "centre_eV": -1.8, "lower_mark_eV": -3.9, "upper_mark_eV": -0.3}}, "shares_within_0.3_eV_of_the_valence_band_top_percent": {"O 2p": 96, "Nb 4d": 1, "Ca 3d": 1, "the rest": 2}, "shares_within_0.3_eV_of_the_conduction_band_bottom_percent": {"Nb 4d": 75, "O 2p": 20, "Ca 3d": 1, "the rest": 3}, "shares_of_the_highest_filled_state_percent": {"O 2p": 98, "the rest": 2}, "shares_of_the_lowest_empty_state_percent": {"Nb 4d": 89, "O 2p": 8, "the rest": 2}}, "ground_state": {"method": "r²SCAN", "program": "our DFT code", "energy_above_hull_meV_per_atom": 47, "magnetic_order": "none"}, "notes_on_the_results": {"notes": ["The remaining notes are on the crystal's structure and ground state.", "The crystal lies 47 meV per atom above another structure of this formula, a measured one (COD 9000191) in space group Pbcn."]}, "run_times": {"this_property": ["Our DFT code, r²SCAN single point with density of states, 2 runs (9 atoms, 180 k-points, 1,584-point k-mesh for the density of states): 8 to 9 s each on 16 vCPUs (AMD EPYC).", "Of these, the runs added for the analysis of the shells (methods run: r²SCAN) used 2.1 vCPU-minutes.", "Of these, the runs added for the analysis of the band edges (methods run: r²SCAN) used 2.4 vCPU-minutes.", "A calculation may also rest on runs that weren't added for it."]}}